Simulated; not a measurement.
{"formula": "La2AuGaTe5", "space_group": "Cmc2_1", "property": "spin–orbit splittings at the band edges", "method": {"name": "r²SCAN with spin–orbit coupling", "program": "dft", "known_error": "In our tests on 11 semiconductors with no atom heavier than tellurium, r²SCAN's split-off energies were typically 5% under the measured ones (in Carrier and Wei, arXiv:cond-mat/0403409), while its gaps are usually too narrow, and its spin splittings have had only one test against measurement (Sakano et al., arXiv:1205.3005)."}, "notes": ["The bands, and so the gap, were made self-consistent with spin–orbit coupling, with no atom moved.", "Coordinates of k are in the reciprocal axes of the conventional cell.", "The remaining notes are on the crystal's structure and ground state.", "The ground state's band edges weren't searched for again with spin–orbit coupling, so its gap with that may be too wide. The ground state's two gaps alone don't show whether spin–orbit coupling has inverted the bands.", "Without spin–orbit coupling, a narrow gap in r²SCAN+rVV10 of a compound of Sb, Te, Hg or Tl can be too wide as well as too narrow.", "With spin–orbit coupling a gap in r²SCAN+rVV10 is usually too narrow, unless the bands are inverted, so it needn't be nearer the real one than the gap without."], "caution": "Some of these results are doubtful; see the notes after them.", "structure": {"cell": {"a": 4.426, "b": 19.579, "c": 12.845}, "sites": [["La", "4a", 0, 0.114, 0], ["La", "4a", 0, 0.1289, 0.3815], ["Au", "4a", 0, 0.2633, 0.5604], ["Ga", "4a", 0, 0.4201, 0.2217], ["Te", "4a", 0, 0.0428, 0.616], ["Te", "4a", 0, 0.3102, 0.0372], ["Te", "4a", 0, 0.3103, 0.3393], ["Te", "4a", 0, 0.3696, 0.689], ["Te", "4a", 0, 0.4986, 0.3962]], "relaxed_in": "r²SCAN+rVV10", "starting_structure": "a calculated one from the Alexandria database"}, "values": {"r²SCAN_gap_without_the_coupling_eV": 0.23, "r²SCAN_gap_with_the_coupling_eV": 0.08, "valence_top_at": "near k = (0, 0.02, 0)", "conduction_bottom_at": "near k = (0, 0.02, 0)", "valence_spin_splitting_meV": 7, "valence_spin_splitting_coefficient_α_eV_Å": 0.71, "conduction_spin_splitting_meV": 5, "conduction_spin_splitting_coefficient_α_eV_Å": 0.42}, "ground_state": {"method": "r²SCAN+rVV10", "program": "dft", "energy_above_hull_meV_per_atom": 74, "magnetic_order": "none"}, "notes_on_the_results": {"notes": ["In so narrow a gap the coupling may have inverted the bands, which this calculation doesn't check.", "r²SCAN's gap with the coupling, 0.08 eV, is well under HSE06's with spin–orbit coupling, 0.26, which can make the spin splittings many times too large.", "Without the coupling, neither edge is a threefold level that lies clear of the other bands, so no split-off energy is given.", "Spins at the valence edge: the band's two branches lie 7.1 meV apart. The edge lies 0.006 Å⁻¹ from Γ, where time reversal makes them meet, and 1.7 meV higher than the band there. Near Γ they part by 2αk, with a linear coefficient α of 0.71 eV Å along [0 1 0], 0.29 along [1 0 0], and next to nothing at right angles to both. The spins keep mostly to one axis, along [1 0 0]. Their component along it makes up 90% of their squared length, with each direction of k weighted by its splitting squared. But the spin–orbit field that splits the branches keeps less to one axis than the spins do, since they follow it more fully along some axes than along others. The field's share, which is the largest α² over the sum of α² along α's three principal axes, is 86%, and counts as the overall share. Rashba's pattern makes up 79% of the spins' squared length, with the same weights.", "Spins at the conduction edge: the band's two branches lie 4.9 meV apart. The edge lies 0.006 Å⁻¹ from Γ, where time reversal makes them meet, and under 1 meV lower than the band there. Near Γ they part by 2αk, with a linear coefficient α of 0.42 eV Å across [0 0 1] and next to nothing along it. The spins circle round the point at right angles to k, in Rashba's pattern. Their component along any one axis makes up at most 55% of their squared length, with each direction of k weighted by its splitting squared. Rashba's pattern makes up 100% of the spins' squared length, with the same weights."]}, "run_times": {"this_property": ["r²SCAN single point, 2 runs (18 atoms): 22 s (20 k-points) and 63 s (80 k-points) on 4 vCPUs (AMD EPYC).", "r²SCAN single point with band energies, 2 runs (18 atoms, 80 k-points): 28 s (bands at 11 k-points) and 41 s (bands at 69 k-points) on 16 vCPUs (AMD EPYC).", "r²SCAN+SOC single point with band energies (18 atoms, 48 k-points, with a search for the band edges over many further k-points): 3.0 min on 16 vCPUs (AMD EPYC).", "Together these used 72 vCPU-minutes."]}}